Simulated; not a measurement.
{"formula": "NbIn", "space_group": "P2_1/m", "property": "electric field gradients and quadrupole couplings", "method": {"name": "r²SCAN", "program": "dft", "known_error": "In our tests on 74 crystals, 83 quadrupole couplings of various elements lay typically 10% from the measured ones, and within 25% four times in five, though small ones can be far off."}, "notes": ["The gradients are for atoms at rest. Vzz is the tensor's principal value of largest size. A coupling is the size of eQVzz/h, for the isotope's tabulated quadrupole moment Q (Stone, IAEA, INDC(NDS)-0833, 2021).", "Spin–orbit coupling is left out, which can move the gradients at and beside In. In our tests it moved some heavy elements' by next to nothing, and Bi's in Bi₂Se₃ by over half."], "caution": "Some of these results are doubtful; see the notes after them.", "structure": {"cell": {"a": 2.983, "b": 4.879, "c": 5.409, "beta": 94.51}, "sites": [["Nb", "2e", 0.0752, 0.25, 0.3662], ["In", "2e", 0.5172, 0.25, 0.8491]], "relaxed_in": "r²SCAN", "starting_structure": "a calculated one from the Alexandria database"}, "values": {"sites": {"Nb": {"Vzz_1e21_V_per_m2": 6.11, "asymmetry": 0.4, "isotope": "93Nb", "quadrupole_coupling_size_MHz": 47.3, "highest_NQR_line_MHz": 7.78}, "In": {"Vzz_1e21_V_per_m2": -9.04, "asymmetry": 0.45, "Vzz_axis": "at 17° to its shortest bond (to Nb)", "isotope": "115In", "quadrupole_coupling_size_MHz": 169, "highest_NQR_line_MHz": 27.7}}}, "ground_state": {"method": "r²SCAN", "program": "dft", "energy_above_hull_meV_per_atom": 77, "magnetic_order": "none"}, "notes_on_the_results": {"notes": ["By Löwdin's projections, In's p orbital along the axis of Vzz holds 0.83 electrons, and the two across it 0.71 each on average. These counts move charge from anions to cations, so they compare only between sites with like neighbours, and to about 0.03 electron. In our tests an imbalance of under 0.2 electron followed the gradient poorly.", "At Nb, a coarser mesh of k-points may change the gradient by up to a quarter, or by 0.04 × 10²¹ V/m² where it is small.", "The remaining notes are on the crystal's structure and ground state.", "Another structure of this formula, one from Alexandria in space group I4/mmm, lies 15 meV per atom below the crystal."]}, "run_times": {"this_property": ["r²SCAN single point with electric field gradients, 2 runs (4 atoms): 14 s (4,840 k-points) and 63 s (12,992 k-points) on 16 vCPUs (Intel Xeon).", "r²SCAN single point (4 atoms, 2,592 k-points): 22 s on 16 vCPUs (Intel Xeon).", "Together these used 26 vCPU-minutes."]}}